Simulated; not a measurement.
{"formula": "V3W2Mo3", "space_group": "Immm", "property": "electric field gradients and quadrupole couplings", "method": {"name": "r²SCAN", "program": "dft", "known_error": "In our tests on 74 crystals, 83 quadrupole couplings of various elements lay typically 10% from the measured ones, and within 25% four times in five, though small ones can be far off."}, "notes": ["Spin–orbit coupling is left out, which can move the gradients at and beside W. In our tests it moved some heavy elements' by next to nothing, and Bi's in Bi₂Se₃ by over half."], "caution": "Some of these results are doubtful; see the notes after them.", "values": {"sites": null}, "structure": {"cell": {"a": 4.347, "b": 4.398, "c": 12.354}, "sites": [["V", "2a", 0, 0, 0], ["V", "4j", 0.5, 0, 0.3778], ["W", "4i", 0, 0, 0.2485], ["Mo", "2c", 0.5, 0.5, 0], ["Mo", "4j", 0.5, 0, 0.1247]], "relaxed_in": "r²SCAN", "starting_structure": "a calculated one from the Alexandria database"}, "ground_state": {"method": "r²SCAN", "program": "dft", "energy_above_hull_meV_per_atom": 18, "magnetic_order": "none"}, "notes_on_the_results": {"notes": ["The gradients are for atoms at rest. Vzz is the tensor's principal value of largest size, in 10²¹ V/m², and η its asymmetry. C_Q is the size of eQVzz/h, for ⁵¹V, which has spin 7/2 and Q = −52 mb (Stone, IAEA, INDC(NDS)-0833, 2021). A site's number counts its element's sites in the structure's order. None is given as a value, since a gradient at V didn't settle.", "The gradient at V1 didn't settle, since its Vzz of about +0.08 changes by 0.07 on a coarser mesh of k-points.", "The gradient at V2 didn't settle, since its Vzz of about +0.11 changes by 0.05 on a coarser mesh of k-points.", "Vzz at other sites: W +0.69, Mo1 −1.23, Mo2 −0.85. Vzz at W is unsure, since it changes much with the k-points.", "At another element's site that isn't called unsure, a coarser mesh of k-points may change the gradient by up to a quarter, or by 0.04 × 10²¹ V/m² where it is small.", "The remaining notes are on the crystal's structure and ground state.", "Another structure of this formula, one from Alexandria in space group Immm too but with its atoms arranged differently, lies 12 meV per atom below the crystal."]}, "run_times": {"this_property": ["r²SCAN single point with electric field gradients, 2 runs (8 atoms): 15 s (1,728 k-points) and 26 s (3,840 k-points) on 16 vCPUs."]}}